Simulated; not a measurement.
{"material": "amorphous Ti₀.₉Al₀.₁O₁.₉₅ on Si", "family": "amorphous insulators on silicon, germanium and other cubic channels", "design": {"channel": "Si", "host": "Ti", "guest": "Al", "share": 0.1, "nitrogen": 0}, "what": "one periodic stack of amorphous Ti₀.₉Al₀.₁O₁.₉₅ and Si(001), with two interfaces", "formula": "Al4Ti36O94Si88", "method": "A stack is periodic, with two abrupt interfaces on Si(001), and has no native oxide, interlayer, hydrogen or fixed charge. The insulator has just enough extra anions to take the electrons of the faces' cut bonds. The insulator was melted and quenched between the faces by the learned potential PET-MAD, with every mass set to 25 u, under restraints that keep the channel whole, its back bonds free of anions, the anions apart and the film unpolarised. Then r²SCAN relaxed it for up to about eight steps at one k-point, with the channel's inner planes held, and lined up the two sides by the potentials at their atoms. The insulator's edges are medians over 6 cells of the glass alone, which PET-MAD quenched and r²SCAN relaxed. They are from PBE0 with 1/ε∞ of exact exchange, in one snapshot of PET-MAD's zero-point and 300 K vibrations. The channel's edges are HSE06's at r²SCAN's lattice, with the valence edge raised as spin–orbit coupling raises r²SCAN's. The code is our DFT code, but for the channel's lattice and spin–orbit shift and the glass's ε∞, which are VASP's.", "check_against_measurements": {"summary": "This method failed its check, against internal photoemission from one group on 12 channels and photoemission from seven groups on silicon. Between channels, a change in the insulator's conduction edge over the channel's valence edge was 0.68 eV off (root mean square), where 0.5 was allowed and predicting no change gives 0.70. A change of insulator was 0.69 eV off for electrons, against 0.64, and 0.87 for holes, against 0.92. Without silica, both were about twice as far off as predicting no change. Against internal photoemission, the conduction edges of insulators other than silica lay 0.5 eV too low on silicon, on average, and 0.5 eV too high on germanium. Barriers for holes were 0.7 eV too high on average, and Al₂O₃'s and HfO₂'s on silicon 0.9 to 2.3 eV too high. Nine of the alloy channels weren't compared, SiGe among them. The channel's gap, which the barrier for electrons subtracts, is unchecked, as are the density, the permittivity and the bonds.", "properties": {}}, "caveats": ["The potential feels no long-range field, and it sets where the ions near the interface end up, and so the interface's dipole. Melting eight pairs again in r²SCAN moved their mean barriers by up to 0.7 eV, and the standard errors leave that out.", "A stack has a gap if r²SCAN gives it over 0.3 eV at its one k-point. The others are averaged in, and the mean is unsound if they are the majority.", "By our own rule, a cell is partly crystallised if its cations' strongest Bragg peak is over half a perfect crystal's. Glassy ones have 0.15 to 0.4 of it, and some lie between.", "The hybrid's gaps of these glasses can miss those of real films by about 2 eV either way. Silica's is 9.9 eV against a measured 8.9 (Afanas'ev and Stesmans, 2000)."], "against_photoemission": "This very pair wasn't compared. In the check's TiO₂ on Si, the barrier for holes is 1.13 eV above one group's measured value. This design may miss by another amount.", "this_stack": {"electron_barrier_ev": 0.152, "hole_barrier_ev": 3.484, "r2scan_gap_at_one_k_point_ev": 0.508}, "mean_of_all_stacks": {"electron_barrier_ev": 0.201, "hole_barrier_ev": 3.436, "percent_with_a_gap": 50.0}, "partly_crystallised": false, "strongest_bragg_peak_of_the_cations": 0.32, "mean_atom_of_the_channel_faces": {"bonds_to_insulator_anions": 2.0, "bonds_to_insulator_cations": 0.0, "bonds_along_the_face": 0.0, "share_with_under_four_bonds": 0.0}, "largest_force_left_ev_angstrom": 0.089, "quench_ps": 13.8, "structure_from_learned_potential": {"lattice_angstrom": [[10.88, 0.0, 0.0], [0.0, 10.88, 0.0], [0.0, 0.0, 33.563]], "sites_fractional": [["Si", 0.9663, 0.9886, 0.4049], ["Si", 0.2666, 0.2679, 0.4092], ["Si", 0.0172, 0.523, 0.402], ["Si", 0.2317, 0.7189, 0.404], ["Si", 0.5212, 0.0155, 0.4045], ["Si", 0.7269, 0.2216, 0.4025], ["Si", 0.4716, 0.4764, 0.4018], ["Si", 0.7702, 0.7726, 0.4029], ["Si", 0.1229, 0.3696, 0.3665], ["Si", 0.3718, 0.1241, 0.3674], ["Si", 0.1247, 0.8786, 0.3694], ["Si", 0.3698, 0.6193, 0.3616], ["Si", 0.6229, 0.3722, 0.365], ["Si", 0.8681, 0.1217, 0.361], ["Si", 0.6232, 0.8734, 0.3636], ["Si", 0.8749, 0.6287, 0.3629], ["Si", 0.999, 0.2493, 0.3244], ["Si", 0.2484, 0.9993, 0.3263], ["Si", 0.0036, 0.7552, 0.3247], ["Si", 0.2442, 0.4933, 0.3232], ["Si", 0.497, 0.247, 0.3247], ["Si", 0.7452, 0.9962, 0.322], ["Si", 0.498, 0.7478, 0.324], ["Si", 0.7487, 0.499, 0.3247], ["Si", 0.125, 0.125, 0.2836], ["Si", 0.375, 0.375, 0.2836], ["Si", 0.125, 0.625, 0.2836], ["Si", 0.375, 0.875, 0.2836], ["Si", 0.625, 0.125, 0.2836], ["Si", 0.875, 0.375, 0.2836], ["Si", 0.625, 0.625, 0.2836], ["Si", 0.875, 0.875, 0.2836], ["Si", 0.0, 0.0, 0.2431], ["Si", 0.25, 0.25, 0.2431], ["Si", 0.0, 0.5, 0.2431], ["Si", 0.25, 0.75, 0.2431], ["Si", 0.5, 0.0, 0.2431], ["Si", 0.75, 0.25, 0.2431], ["Si", 0.5, 0.5, 0.2431], ["Si", 0.75, 0.75, 0.2431], ["Si", 0.125, 0.375, 0.2026], ["Si", 0.375, 0.125, 0.2026], ["Si", 0.125, 0.875, 0.2026], ["Si", 0.375, 0.625, 0.2026], ["Si", 0.625, 0.375, 0.2026], ["Si", 0.875, 0.125, 0.2026], ["Si", 0.625, 0.875, 0.2026], ["Si", 0.875, 0.625, 0.2026], ["Si", 0.0, 0.25, 0.1621], ["Si", 0.25, 0.0, 0.1621], ["Si", 0.0, 0.75, 0.1621], ["Si", 0.25, 0.5, 0.1621], ["Si", 0.5, 0.25, 0.1621], ["Si", 0.75, 0.0, 0.1621], ["Si", 0.5, 0.75, 0.1621], ["Si", 0.75, 0.5, 0.1621], ["Si", 0.125, 0.125, 0.1216], ["Si", 0.375, 0.375, 0.1216], ["Si", 0.125, 0.625, 0.1216], ["Si", 0.375, 0.875, 0.1216], ["Si", 0.625, 0.125, 0.1216], ["Si", 0.875, 0.375, 0.1216], ["Si", 0.625, 0.625, 0.1216], ["Si", 0.875, 0.875, 0.1216], ["Si", 0.002, 0.9998, 0.081], ["Si", 0.2474, 0.2477, 0.0819], ["Si", 0.0011, 0.5013, 0.0813], ["Si", 0.2487, 0.7482, 0.0809], ["Si", 0.5041, 0.9972, 0.0798], ["Si", 0.7452, 0.2514, 0.0802], ["Si", 0.5043, 0.499, 0.08], ["Si", 0.7475, 0.7496, 0.0795], ["Si", 0.1224, 0.3715, 0.0414], ["Si", 0.3701, 0.1206, 0.0423], ["Si", 0.1237, 0.8716, 0.0401], ["Si", 0.3755, 0.6234, 0.041], ["Si", 0.6247, 0.3751, 0.0363], ["Si", 0.8712, 0.1219, 0.0419], ["Si", 0.6254, 0.8723, 0.0358], ["Si", 0.8765, 0.6237, 0.0403], ["Si", 0.9732, 0.2672, 0.0027], ["Si", 0.2694, 0.9755, 0.0006], ["Si", 0.9825, 0.7649, 0.9988], ["Si", 0.2719, 0.473, 0.0032], ["Si", 0.4704, 0.2612, 0.0014], ["Si", 0.779, 0.9784, 0.9977], ["Si", 0.4723, 0.7651, 0.9976], ["Si", 0.7775, 0.4827, 0.9973], ["O", 0.5583, 0.6568, 0.5902], ["O", 0.3807, 0.2632, 0.8857], ["Ti", 0.1319, 0.6657, 0.7745], ["O", 0.5578, 0.9934, 0.6546], ["O", 0.1307, 0.1971, 0.8895], ["Ti", 0.6204, 0.6215, 0.476], ["O", 0.4762, 0.952, 0.4457], ["O", 0.7897, 0.265, 0.4449], ["O", 0.0253, 0.1952, 0.9642], ["O", 0.2158, 0.5256, 0.9623], ["O", 0.3732, 0.418, 0.7076], ["O", 0.7472, 0.044, 0.9554], ["O", 0.6454, 0.6796, 0.8832], ["Ti", 0.9784, 0.0482, 0.7622], ["O", 0.4829, 0.6221, 0.7739], ["O", 0.3506, 0.4341, 0.8131], ["Ti", 0.8034, 0.0599, 0.9038], ["O", 0.4632, 0.7302, 0.669], ["O", 0.1324, 0.0305, 0.7372], ["Ti", 0.8391, 0.7315, 0.6679], ["O", 0.959, 0.0023, 0.9116], ["Ti", 0.0902, 0.0888, 0.9289], ["O", 0.957, 0.838, 0.6505], ["Ti", 0.5405, 0.8672, 0.6911], ["O", 0.3331, 0.833, 0.7662], ["Ti", 0.3965, 0.0875, 0.6656], ["O", 0.2172, 0.98, 0.8705], ["O", 0.1235, 0.6206, 0.4152], ["O", 0.1259, 0.9379, 0.588], ["O", 0.7091, 0.3516, 0.6958], ["O", 0.8742, 0.3701, 0.9875], ["O", 0.7485, 0.9408, 0.8686], ["O", 0.684, 0.7941, 0.6628], ["O", 0.0354, 0.1023, 0.5177], ["O", 0.9726, 0.0955, 0.8124], ["O", 0.9758, 0.515, 0.9157], ["O", 0.0402, 0.7059, 0.9594], ["O", 0.6017, 0.8583, 0.8189], ["O", 0.8291, 0.7013, 0.7215], ["O", 0.8678, 0.9879, 0.59], ["O", 0.859, 0.208, 0.8788], ["O", 0.3725, 0.3703, 0.9894], ["O", 0.1929, 0.2015, 0.8194], ["Ti", 0.2403, 0.8142, 0.8599], ["Ti", 0.4879, 0.7043, 0.9007], ["O", 0.6635, 0.1415, 0.5926], ["O", 0.9134, 0.3079, 0.5088], ["Ti", 0.2301, 0.8943, 0.7258], ["O", 0.3677, 0.8771, 0.5296], ["O", 0.1078, 0.7828, 0.738], ["Al", 0.5209, 0.2308, 0.9129], ["O", 0.8632, 0.9291, 0.7571], ["O", 0.3922, 0.752, 0.842], ["Ti", 0.6147, 0.6371, 0.6395], ["Ti", 0.2823, 0.9668, 0.5748], ["O", 0.3728, 0.8737, 0.9886], ["Ti", 0.7488, 0.7745, 0.8538], ["O", 0.2138, 0.0245, 0.9588], ["O", 0.5014, 0.1877, 0.9614], ["Ti", 0.1836, 0.1071, 0.4927], ["O", 0.1429, 0.7472, 0.8223], ["Ti", 0.2862, 0.1317, 0.8566], ["O", 0.2756, 0.0938, 0.5362], ["O", 0.7749, 0.0684, 0.5127], ["O", 0.6045, 0.8292, 0.741], ["O", 0.8714, 0.876, 0.4158], ["Ti", 0.5388, 0.3713, 0.6923], ["Ti", 0.5586, 0.982, 0.8602], ["O", 0.7842, 0.4208, 0.7753], ["Ti", 0.7942, 0.2195, 0.7128], ["O", 0.1916, 0.4873, 0.8818], ["O", 0.7838, 0.6048, 0.6386], ["Al", 0.2268, 0.4786, 0.6967], ["O", 0.2198, 0.2223, 0.4524], ["O", 0.9807, 0.0749, 0.4439], ["Ti", 0.7277, 0.0222, 0.5636], ["Ti", 0.305, 0.7312, 0.6462], ["O", 0.621, 0.1233, 0.8884], ["Ti", 0.3978, 0.4812, 0.7646], ["O", 0.9603, 0.1881, 0.7303], ["O", 0.3989, 0.9607, 0.7054], ["O", 0.4288, 0.0609, 0.8368], ["O", 0.3435, 0.0534, 0.6161], ["O", 0.2238, 0.7278, 0.9042], ["O", 0.4929, 0.8834, 0.8959], ["Ti", 0.1091, 0.1946, 0.6942], ["O", 0.7944, 0.4785, 0.8605], ["O", 0.3509, 0.7989, 0.5963], ["Ti", 0.8397, 0.4032, 0.4745], ["O", 0.4335, 0.5484, 0.8894], ["O", 0.236, 0.5527, 0.7464], ["Ti", 0.0329, 0.2235, 0.8426], ["O", 0.9951, 0.5793, 0.7789], ["O", 0.7506, 0.5548, 0.9558], ["O", 0.8794, 0.87, 0.9875], ["O", 0.537, 0.3797, 0.7522], ["O", 0.0447, 0.1113, 0.6521], ["O", 0.5225, 0.7106, 0.5085], ["Ti", 0.3363, 0.4329, 0.8684], ["Al", 0.6598, 0.3153, 0.7787], ["Ti", 0.3581, 0.8733, 0.4748], ["O", 0.5515, 0.4947, 0.6574], ["O", 0.7886, 0.6984, 0.805], ["O", 0.7064, 0.1784, 0.7551], ["O", 0.1191, 0.3587, 0.6906], ["O", 0.6306, 0.2965, 0.8285], ["O", 0.9499, 0.478, 0.4425], ["Ti", 0.83, 0.5752, 0.9072], ["O", 0.2244, 0.9648, 0.4671], ["Ti", 0.7645, 0.7939, 0.7598], ["O", 0.6253, 0.3539, 0.9103], ["Ti", 0.4672, 0.7769, 0.7925], ["O", 0.3077, 0.7432, 0.4449], ["Ti", 0.9023, 0.1442, 0.49], ["Ti", 0.4966, 0.7815, 0.5588], ["Ti", 0.9998, 0.9743, 0.6225], ["O", 0.7732, 0.1158, 0.6726], ["O", 0.9835, 0.3662, 0.8234], ["O", 0.7245, 0.5056, 0.4955], ["O", 0.3709, 0.3745, 0.4159], ["Ti", 0.7239, 0.3199, 0.8705], ["O", 0.2234, 0.8479, 0.6723], ["O", 0.5254, 0.5379, 0.4419], ["Ti", 0.8816, 0.4953, 0.808], ["O", 0.5031, 0.7031, 0.9547], ["O", 0.6119, 0.8968, 0.5626], ["O", 0.8768, 0.7198, 0.8827], ["Al", 0.6433, 0.127, 0.6435], ["O", 0.5182, 0.2202, 0.6639], ["O", 0.2354, 0.5871, 0.6578], ["O", 0.2736, 0.1678, 0.6889], ["O", 0.7117, 0.7182, 0.4436], ["Ti", 0.127, 0.5964, 0.9243], ["O", 0.6249, 0.1191, 0.4158]]}, "structure_after_r2scan": {"lattice_angstrom": [[10.88, 0.0, 0.0], [0.0, 10.88, 0.0], [0.0, 0.0, 33.563]], "sites_fractional": [["Si", 0.9667, 0.991, 0.4048], ["Si", 0.2681, 0.272, 0.4089], ["Si", 0.0174, 0.528, 0.403], ["Si", 0.2312, 0.7208, 0.4049], ["Si", 0.5224, 0.0204, 0.404], ["Si", 0.726, 0.2242, 0.4024], ["Si", 0.4705, 0.4784, 0.4018], ["Si", 0.7724, 0.7774, 0.4029], ["Si", 0.1219, 0.3728, 0.3675], ["Si", 0.3719, 0.1273, 0.3675], ["Si", 0.1257, 0.8808, 0.3701], ["Si", 0.3687, 0.6216, 0.3621], ["Si", 0.623, 0.3757, 0.3654], ["Si", 0.8681, 0.1239, 0.3613], ["Si", 0.6234, 0.8757, 0.364], ["Si", 0.8757, 0.6318, 0.3635], ["Si", 0.9999, 0.2507, 0.3245], ["Si", 0.2494, 0.0001, 0.3262], ["Si", 0.0049, 0.7567, 0.3247], ["Si", 0.2444, 0.4943, 0.3234], ["Si", 0.4983, 0.2487, 0.3246], ["Si", 0.7461, 0.9973, 0.3221], ["Si", 0.4985, 0.7486, 0.3242], ["Si", 0.7501, 0.5009, 0.3248], ["Si", 0.125, 0.125, 0.2836], ["Si", 0.375, 0.375, 0.2836], ["Si", 0.125, 0.625, 0.2836], ["Si", 0.375, 0.875, 0.2836], ["Si", 0.625, 0.125, 0.2836], ["Si", 0.875, 0.375, 0.2836], ["Si", 0.625, 0.625, 0.2836], ["Si", 0.875, 0.875, 0.2836], ["Si", 0.0, 0.0, 0.2431], ["Si", 0.25, 0.25, 0.2431], ["Si", 0.0, 0.5, 0.2431], ["Si", 0.25, 0.75, 0.2431], ["Si", 0.5, 0.0, 0.2431], ["Si", 0.75, 0.25, 0.2431], ["Si", 0.5, 0.5, 0.2431], ["Si", 0.75, 0.75, 0.2431], ["Si", 0.125, 0.375, 0.2026], ["Si", 0.375, 0.125, 0.2026], ["Si", 0.125, 0.875, 0.2026], ["Si", 0.375, 0.625, 0.2026], ["Si", 0.625, 0.375, 0.2026], ["Si", 0.875, 0.125, 0.2026], ["Si", 0.625, 0.875, 0.2026], ["Si", 0.875, 0.625, 0.2026], ["Si", 0.0, 0.25, 0.1621], ["Si", 0.25, 0.0, 0.1621], ["Si", 0.0, 0.75, 0.1621], ["Si", 0.25, 0.5, 0.1621], ["Si", 0.5, 0.25, 0.1621], ["Si", 0.75, 0.0, 0.1621], ["Si", 0.5, 0.75, 0.1621], ["Si", 0.75, 0.5, 0.1621], ["Si", 0.125, 0.125, 0.1216], ["Si", 0.375, 0.375, 0.1216], ["Si", 0.125, 0.625, 0.1216], ["Si", 0.375, 0.875, 0.1216], ["Si", 0.625, 0.125, 0.1216], ["Si", 0.875, 0.375, 0.1216], ["Si", 0.625, 0.625, 0.1216], ["Si", 0.875, 0.875, 0.1216], ["Si", 0.0034, 0.9992, 0.0814], ["Si", 0.2496, 0.2464, 0.0819], ["Si", 0.0015, 0.501, 0.0817], ["Si", 0.2505, 0.7478, 0.0812], ["Si", 0.5055, 0.9968, 0.0801], ["Si", 0.7466, 0.2515, 0.0803], ["Si", 0.5051, 0.499, 0.0804], ["Si", 0.7494, 0.7492, 0.0796], ["Si", 0.1255, 0.3732, 0.0423], ["Si", 0.3761, 0.1226, 0.0421], ["Si", 0.1276, 0.8735, 0.0405], ["Si", 0.3786, 0.6247, 0.041], ["Si", 0.6283, 0.3786, 0.0366], ["Si", 0.8749, 0.1231, 0.0424], ["Si", 0.6292, 0.8742, 0.036], ["Si", 0.88, 0.6253, 0.0403], ["Si", 0.977, 0.2703, 0.0044], ["Si", 0.2759, 0.9762, 0.0022], ["Si", 0.9877, 0.7664, 1.0], ["Si", 0.2748, 0.474, 0.0046], ["Si", 0.4763, 0.2658, 0.0019], ["Si", 0.7853, 0.9791, 0.9989], ["Si", 0.4777, 0.7666, 0.9986], ["Si", 0.782, 0.4852, 0.9976], ["O", 0.5635, 0.6719, 0.5899], ["O", 0.3955, 0.2691, 0.8855], ["Ti", 0.1363, 0.674, 0.7746], ["O", 0.5827, 0.0252, 0.6597], ["O", 0.1466, 0.1963, 0.8892], ["Ti", 0.6186, 0.6284, 0.4753], ["O", 0.4752, 0.9569, 0.4455], ["O", 0.7903, 0.27, 0.4449], ["O", 0.0314, 0.2042, 0.9644], ["O", 0.2184, 0.5271, 0.9632], ["O", 0.3858, 0.4333, 0.7091], ["O", 0.7581, 0.0467, 0.956], ["O", 0.6573, 0.6792, 0.8815], ["Ti", 0.9911, 0.0605, 0.758], ["O", 0.4909, 0.6397, 0.7742], ["O", 0.3618, 0.4438, 0.8127], ["Ti", 0.82, 0.0619, 0.9057], ["O", 0.476, 0.7552, 0.6686], ["O", 0.1471, 0.0505, 0.734], ["Ti", 0.8499, 0.7525, 0.6662], ["O", 0.9746, 0.0037, 0.9134], ["Ti", 0.1007, 0.0971, 0.9312], ["O", 0.9687, 0.8616, 0.6508], ["Ti", 0.5533, 0.8908, 0.692], ["O", 0.3472, 0.8591, 0.7679], ["Ti", 0.4148, 0.1111, 0.6654], ["O", 0.2351, 0.9796, 0.8696], ["O", 0.1234, 0.624, 0.418], ["O", 0.1369, 0.9541, 0.5888], ["O", 0.723, 0.3906, 0.6961], ["O", 0.8775, 0.3714, 0.9885], ["O", 0.7628, 0.9418, 0.8713], ["O", 0.6956, 0.8167, 0.6628], ["O", 0.039, 0.1135, 0.5178], ["O", 0.9886, 0.0924, 0.8098], ["O", 0.9837, 0.5136, 0.916], ["O", 0.0465, 0.7086, 0.9598], ["O", 0.612, 0.87, 0.8205], ["O", 0.8424, 0.7136, 0.7192], ["O", 0.8736, 0.0076, 0.5902], ["O", 0.8769, 0.2066, 0.8774], ["O", 0.3739, 0.3709, 0.99], ["O", 0.2108, 0.1952, 0.8188], ["Ti", 0.2523, 0.8135, 0.8608], ["Ti", 0.5026, 0.7091, 0.9014], ["O", 0.6653, 0.1568, 0.5898], ["O", 0.9106, 0.3145, 0.5086], ["Ti", 0.2424, 0.9093, 0.7266], ["O", 0.3784, 0.8985, 0.5311], ["O", 0.1166, 0.8065, 0.7431], ["Al", 0.5365, 0.2407, 0.9128], ["O", 0.8701, 0.9491, 0.7507], ["O", 0.4063, 0.7601, 0.8433], ["Ti", 0.6233, 0.6618, 0.6385], ["Ti", 0.2932, 0.9867, 0.5745], ["O", 0.3763, 0.873, 0.9887], ["Ti", 0.7632, 0.7788, 0.8538], ["O", 0.2227, 0.0297, 0.96], ["O", 0.5151, 0.1995, 0.9611], ["Ti", 0.1869, 0.1133, 0.4928], ["O", 0.1567, 0.7395, 0.8235], ["Ti", 0.3039, 0.1324, 0.8574], ["O", 0.2792, 0.1115, 0.5378], ["O", 0.779, 0.0753, 0.5116], ["O", 0.6133, 0.8457, 0.7417], ["O", 0.8723, 0.8801, 0.4179], ["Ti", 0.5534, 0.3964, 0.6922], ["Ti", 0.575, 0.9869, 0.8624], ["O", 0.8109, 0.4019, 0.7731], ["Ti", 0.811, 0.256, 0.7101], ["O", 0.2029, 0.4904, 0.8822], ["O", 0.7928, 0.6283, 0.6365], ["Al", 0.2408, 0.4937, 0.6968], ["O", 0.2203, 0.2248, 0.4525], ["O", 0.9845, 0.0784, 0.444], ["Ti", 0.7333, 0.0358, 0.5624], ["Ti", 0.3184, 0.7458, 0.6456], ["O", 0.6392, 0.1322, 0.889], ["Ti", 0.4099, 0.496, 0.7651], ["O", 0.9739, 0.2049, 0.7293], ["O", 0.4089, 0.9797, 0.7039], ["O", 0.4467, 0.0651, 0.8382], ["O", 0.3631, 0.0664, 0.6171], ["O", 0.2354, 0.7312, 0.9056], ["O", 0.5093, 0.8886, 0.8981], ["Ti", 0.1253, 0.211, 0.6932], ["O", 0.8131, 0.471, 0.8566], ["O", 0.3578, 0.8128, 0.5963], ["Ti", 0.8349, 0.4094, 0.4745], ["O", 0.4428, 0.5544, 0.89], ["O", 0.2452, 0.5688, 0.7464], ["Ti", 0.0531, 0.2147, 0.8418], ["O", 0.9996, 0.5858, 0.7792], ["O", 0.7595, 0.5541, 0.9547], ["O", 0.8841, 0.8702, 0.9879], ["O", 0.5529, 0.4, 0.7526], ["O", 0.0617, 0.1293, 0.651], ["O", 0.5192, 0.727, 0.507], ["Ti", 0.3468, 0.439, 0.8686], ["Al", 0.6703, 0.3178, 0.7759], ["Ti", 0.3647, 0.875, 0.4753], ["O", 0.5578, 0.5235, 0.6586], ["O", 0.8032, 0.7268, 0.8027], ["O", 0.7085, 0.1915, 0.7454], ["O", 0.1309, 0.3758, 0.6913], ["O", 0.6461, 0.2857, 0.825], ["O", 0.9465, 0.4842, 0.4435], ["Ti", 0.8375, 0.5691, 0.9058], ["O", 0.2278, 0.9665, 0.4711], ["Ti", 0.7777, 0.8104, 0.7567], ["O", 0.643, 0.3615, 0.9066], ["Ti", 0.4785, 0.7937, 0.7936], ["O", 0.3091, 0.7474, 0.4458], ["Ti", 0.9065, 0.152, 0.4884], ["Ti", 0.5021, 0.7966, 0.5571], ["Ti", 0.0092, 0.9953, 0.621], ["O", 0.7973, 0.1673, 0.666], ["O", 0.0162, 0.3616, 0.8219], ["O", 0.7205, 0.5136, 0.4962], ["O", 0.3725, 0.3767, 0.4182], ["Ti", 0.7378, 0.3113, 0.8675], ["O", 0.2341, 0.854, 0.6747], ["O", 0.5242, 0.5443, 0.4419], ["Ti", 0.9062, 0.4774, 0.8072], ["O", 0.5143, 0.7062, 0.9553], ["O", 0.622, 0.907, 0.5634], ["O", 0.8883, 0.7146, 0.8819], ["Al", 0.6591, 0.1573, 0.6412], ["O", 0.534, 0.2495, 0.6619], ["O", 0.254, 0.5993, 0.6576], ["O", 0.2912, 0.1902, 0.6887], ["O", 0.713, 0.7224, 0.444], ["Ti", 0.1325, 0.6012, 0.9257], ["O", 0.6249, 0.1228, 0.4175]]}, "definitions": "The barrier for holes is the channel's valence edge less the insulator's, and that for electrons is the insulator's conduction edge less the channel's. By our own rule, the glass's valence edge passes over one filled level for every 20 anions, which in oxides usually puts it 0.2 to 0.7 eV under the highest, and with nitrogen can put it further. Its conduction edge passes over up to as many empty levels that are spread over fewer than ten atoms.", "run_times": ["r²SCAN and HSE06 on the channel's crystal in our DFT code (8 atoms): 26 s on 16 vCPUs (Intel Xeon).", "melt, quench and vibrations of the glass with PET-MAD, 6 runs (106 atoms): 2,330 to 3,290 s each on 4 vCPUs (AMD EPYC).", "r²SCAN relaxation of the glass in our DFT code, 6 runs (106 atoms): 191 to 702 s each on 16 vCPUs (AMD EPYC, Intel Xeon).", "levels of the glass in our DFT code, once with HSE06 and twice with dielectric-dependent PBE0, 6 runs (106 atoms): 245 to 395 s each on 16 vCPUs (AMD EPYC).", "melt and quench of the insulator on the channel with PET-MAD, 10 runs (222 atoms): 589 to 4,146 s each on 16 vCPUs (AMD EPYC, Intel Xeon).", "r²SCAN relaxation of the stack in our DFT code, 10 runs (222 atoms): 184 to 561 s each on 16 vCPUs (AMD EPYC, Intel Xeon)."]}